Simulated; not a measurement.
{"formula": "RbAcPtO3", "space_group": "C2/m", "property": "relaxed structure and formation energy", "method": {"name": "r²SCAN", "program": "dft", "known_error": "On oxides and halides in our tests, it missed measured formation enthalpies by 0.07 eV per atom and volumes by 1% on average."}, "notes": ["A learned potential took the relaxation's first steps, and DFT finished it. No distortion of lower symmetry was looked for, except any that an order of spins or orbitals brings, so the crystal may be unstable against one.", "The values with spin–orbit coupling rest on a further run, with no atom moved. All the others leave it out.", "The hull is built from a list of measured and predicted phases of these elements, in the same method. Most of those were relaxed by a learned potential and then loosely by DFT, which in a few left the potential's cell as it was.", "In our tests the cohesive energies of 22 transition metals missed by 0.4 eV per atom on average, and a compound carries its elements' errors in proportion.", "A label such as O1 counts that element's sites, in the structure's order.", "The formation energy is relative to bcc Rb, fcc Pt, fcc Ac and O₂ molecules.", "Our list of phases has no other structure of this formula, so none was compared.", "Actinium has no stable isotope, so this crystal is radioactive."], "caution": "Some of these results are doubtful; see the notes after them.", "structure": {"cell": {"a": 13.886, "b": 4.037, "c": 8.025, "beta": 106.34}, "sites": [["Rb", "4i", 0.1371, 0, 0.0619], ["Pt", "4i", 0.4925, 0, 0.7197], ["Ac", "4i", 0.1508, 0, 0.5856], ["O", "4i", 0.0073, 0, 0.3124], ["O", "4i", 0.3365, 0, 0.6328], ["O", "4i", 0.3529, 0, 0.217]], "relaxed_in": "r²SCAN", "before_relaxation": {"source": "a calculated one from the Alexandria database", "space_group": "C2/m", "cell": {"a": 13.967, "b": 4.06, "c": 8.182, "beta": 105.99}, "sites": [["Rb", "4i", 0.1382, 0, 0.0618], ["Pt", "4i", 0.4918, 0, 0.7184], ["Ac", "4i", 0.1506, 0, 0.5842], ["O", "4i", 0.0077, 0, 0.3189], ["O", "4i", 0.3352, 0, 0.6315], ["O", "4i", 0.3529, 0, 0.2205]]}}, "values": {"formation_energy_eV_per_atom": -2.109, "energy_above_hull_meV_per_atom": 26, "cohesive_energy_eV_per_atom": 5.19, "band_gap_eV": 0.73, "gap_is_direct": false, "least_direct_gap_eV": 1.47, "density_g_per_cm3": 8.55, "volume_Å3_per_atom": 17.99, "magnetic_order": "none", "formation_energy_with_spin_orbit_eV_per_atom": -2.104, "band_gap_with_spin_orbit_eV": 0.8, "least_direct_gap_with_spin_orbit_eV": 1.47, "dimensions_of_bonding": 3, "is_polar": false, "nearest_neighbours_Å": {"Pt–O": 2.04, "Ac–O": 2.5, "Rb–O": 2.9}, "neighbours": {"Rb": "7 O at 2.90 to 3.12 Å", "Pt": "4 O (2 at 2.04, 1 at 2.06 and 1 at 2.08 Å) [PtO₄ square]", "Ac": "7 O at 2.50 to 2.71 Å", "O1": "2 Pt at 2.04 Å (165° apart), 2 Ac at 2.51 and 2.55 Å and 2 Rb at 3.05 and 3.11 Å", "O2": "1 Pt at 2.08 Å, 3 Ac (1 at 2.50 and 2 at 2.71 Å) and 2 Rb at 3.12 Å", "O3": "1 Pt at 2.06 Å, 2 Ac at 2.58 Å and 3 Rb (1 at 2.90 and 2 at 3.05 Å)"}, "shortest_distances_of_other_pairs_Å": {"Pt–Ac": 3.36, "Rb–Pt": 3.49, "Pt–Pt": 3.59, "Rb–Rb": 3.65, "Rb–Ac": 3.88, "Ac–Ac": 3.96}, "lowest_mixture_of_other_formulas": [{"formula": "Rb3Pt2O4", "space_group": "Cmcm", "share_of_atoms": 0.5, "formation_energy_eV_per_atom": -1.184, "structure_is_by_analogy": true}, {"formula": "Ac4PtO7", "space_group": "C2/m", "share_of_atoms": 0.333, "formation_energy_eV_per_atom": -3.129, "structure_is_from": "Alexandria"}, {"formula": "Ac2O3", "space_group": "P-3m1", "share_of_atoms": 0.139, "formation_energy_eV_per_atom": -3.6, "structure_is_from": "the Materials Project"}, {"formula": "Pt", "share_of_atoms": 0.028}], "energy_above_that_mixture_meV_per_atom": 26}, "notes_on_the_results": {"notes": ["Through its 4 O, Pt shares edges with 4 Ac, and corners with 2 Pt (Pt–O–Pt 165°) and 1 Ac. Through its 7 O, Ac shares edges with 4 Pt and 5 Ac, and a corner with 1 Pt. That count leaves out Rb.", "No moments survive from a start with parallel spins.", "The band gap is indirect, from the zone-boundary point k = (0.5, 0.5, 0) to the zone-boundary point k = (1, 0, 0). The least direct gap lies at the zone-boundary point k = (1, 0, 0). Here k is in the reciprocal axes of the conventional cell.", "In our tests on compounds of Rh, Ir, Pd, Pt or Au with oxygen or a halogen, so narrow a gap in r²SCAN was typically 45 to 65% narrower than HSE06's, which may itself be too wide."]}, "run_times": {"relaxation_and_ground_state": ["The learned potential PET-MAD, first guess at the structure, which DFT may not use (12 atoms): 13 s on 4 vCPUs (AMD EPYC).", "r²SCAN single point, 4 runs (12 atoms): from 21 s (60 k-points) to 59 s (60 k-points, spin-polarised) on 4 vCPUs (Intel Xeon), summing to 3.1 min.", "r²SCAN relaxation (12 atoms, 108 k-points, 8 steps): 33 s on 16 vCPUs (AMD EPYC).", "r²SCAN single point with band energies (12 atoms, 120 k-points, bands at 169 k-points): 15 s on 16 vCPUs (Intel Xeon).", "r²SCAN single point with band energies (12 atoms, 120 k-points, bands at 42 k-points): 47 s on 4 vCPUs (Intel Xeon).", "r²SCAN+SOC single point with band energies (12 atoms, 60 k-points, bands at 12 k-points): 46 s on 16 vCPUs (Intel Xeon).", "Together these used 41 vCPU-minutes."]}}